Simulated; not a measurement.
{"formula": "La7Ru2Ag2", "space_group": "Imm2", "property": "electric field gradients and quadrupole couplings", "method": {"name": "r²SCAN", "program": "dft", "known_error": "In our tests on 74 crystals, none a known magnet or with a U, 83 quadrupole couplings lay typically 10% from the measured ones, but small ones can be far off, and in four salts with nearly degenerate d orbitals Fe's Mössbauer splittings were mostly 1.6 to 3 times too large."}, "notes": ["The gradients are for atoms at rest. Vzz is the tensor's principal value of largest size. A coupling is the size of eQVzz/h, for the isotope's tabulated quadrupole moment Q (Stone, IAEA, INDC(NDS)-0833, 2021). A site's number counts its element's sites in the structure's order.", "The gradients are those of the magnetic state, whose order, uneven filling of the orbitals or slight distortion can give a site a gradient or an asymmetry that the structure's symmetry forbids. Where it makes a site's atoms differ, the largest is given. An NQR line leaves out the hyperfine field of that order, which would split it."], "caution": "Some of these results are doubtful; see the notes after them.", "structure": {"cell": {"a": 4.029, "b": 16.093, "c": 10.036}, "sites": [["La", "2a", 0, 0, 0], ["La", "4d", 0, 0.1263, 0.4211], ["La", "4d", 0, 0.319, 0.612], ["La", "4d", 0, 0.348, 0.2659], ["Ru", "4d", 0, 0.252, 0.9325], ["Ag", "2a", 0, 0, 0.6787], ["Ag", "2b", 0, 0.5, 0.7617]], "relaxed_in": "r²SCAN", "starting_structure": "a calculated one from the Alexandria database"}, "values": {"sites": {"La1": {"Vzz_1e21_V_per_m2": 12.0, "asymmetry": 0.29, "Vzz_axis": "along b", "isotope": "139La", "quadrupole_coupling_size_MHz": 60.0, "highest_NQR_line_MHz": 12.7}, "La2": {"Vzz_1e21_V_per_m2": 2.85, "asymmetry": 0.56, "Vzz_axis": "at 56° to its shortest bond (to Ru)", "isotope": "139La", "quadrupole_coupling_size_MHz": 14.2, "highest_NQR_line_MHz": 2.95}, "La3": {"Vzz_1e21_V_per_m2": 4.89, "asymmetry": 0.54, "Vzz_axis": "at 87° to its shortest bond (to Ru)", "isotope": "139La", "quadrupole_coupling_size_MHz": 24.4, "highest_NQR_line_MHz": 5.06}, "La4": {"Vzz_1e21_V_per_m2": 7.5, "asymmetry": 0.39, "Vzz_axis": "at 76° to its shortest bond (to Ru)", "isotope": "139La", "quadrupole_coupling_size_MHz": 37.4, "highest_NQR_line_MHz": 7.88}, "Ru": {"Vzz_1e21_V_per_m2": -6.66, "asymmetry": 0.84, "isotope": "101Ru", "quadrupole_coupling_size_MHz": 74.1, "highest_NQR_line_MHz": 20.1}, "Ag1": {"Vzz_1e21_V_per_m2": 3.78, "asymmetry": 0.73}, "Ag2": {"Vzz_1e21_V_per_m2": 3.53, "asymmetry": 0.37}}}, "ground_state": {"method": "r²SCAN", "program": "dft", "energy_above_hull_meV_per_atom": 77, "magnetic_order": "ferromagnetic", "kind_of_order_is_decided_in_this_method": false}, "notes_on_the_results": {"notes": ["At Ru, Ag1 and Ag2, a coarser mesh of k-points may change the gradient by up to a quarter, or by 0.04 × 10²¹ V/m² where it is small.", "Where the asymmetry is near 1, Vzz's sign and axis say little.", "The remaining notes are on the crystal's structure and ground state.", "The magnetic order is undecided, since a rougher run with opposed spins, which are slight within the atomic spheres, ended near or below parallel spins and wasn't followed up. DFT often gives a metal weak moments that the real one lacks, so this one's may not be real."]}, "run_times": {"this_property": ["r²SCAN single point with electric field gradients, 2 runs (11 atoms, spin-polarised): 2.0 min (288 k-points) and 13 min (576 k-points) on 16 vCPUs (AMD EPYC)."]}}